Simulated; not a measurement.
{"material": "amorphous Sn₆₀In₂₆Ga₁₄ oxide", "family": "amorphous oxide semiconductors", "design": {"base": "Sn", "second": "In", "second_percent": 26, "third": "Ga", "third_percent": 14, "fourth": null, "fourth_percent": 0}, "nominal_atomic_percent": {"Ga": 5.0, "In": 9.29, "O": 64.29, "Sn": 21.43}, "method": "One cell of this glass, which learned potentials quenched from the melt and DFT then relaxed. One cell's values scatter about the glass's. Springs kept the hot anions from pairing. So fast a quench leaves more disorder than a real glass has, and the composition may really crystallise or unmix. VASP then calculated the cells in r²SCAN+rVV10 at one k-point, without spin. A cell counts as relaxed if no force is over 0.15 eV/Å. A learned potential proposes how the ions follow a strain or a field, and directions in which it slides are pinned. That can leave one cell's modulus a fifth too high. The moduli are Voigt's averages, an upper bound. Neighbours are counted within 1.32 times the cation's usual distance to its three nearest anions, and their means are over the cations. The mean bond length averages each kind of bond's median. The formation energy is from the elements' crystals and molecules, whose runs had their own cutoff and k-meshes, with no correction. The electrons' responses are plain r²SCAN's. ε∞ is from our DFT code, by perturbation theory on a 3×3×3 mesh, with the cells as VASP had relaxed them. The ions' part of κ is VASP's, with Born charges from a finite field at one k-point. The spectrum is VASP's, of independent electrons on a 3×3×3 mesh, with the empty bands raised by HSE06's shift. Tauc's line is fitted where α is 30,000 to 200,000 per cm, and no gap is given where it ends well below the cells' lowest transitions. The index is at 633 nm, from our DFT code's ε∞, with that spectrum's dispersion.", "check_against_measurements": {"summary": "Against measurements on dense films and bulk glasses of oxides and oxynitrides, this method's mean error, and its root-mean-square error in a change, were: density 1% low and 5% (45 cases); Young's modulus 18% low and 21% (29 cases); index 1% high and 3% (34 cases); dielectric constant κ 3% low and 37% (76 cases); Tauc gap 13% low and 23% (31 cases, and 1 with no value). Over amorphous materials of all sorts, they were 1% high and 2% for 50 bond lengths, and 1% high and 13% for 53 coordination numbers. No formation energy or thermal conductivity was compared. Those cases had ε∞ from VASP's finite field at one k-point, so the index and κ with our DFT code's ε∞ haven't been compared with measurements.", "properties": {"density": {"bar": "met", "least_change_taken_as_resolved": "12%"}, "Young's modulus": {"bar": "missed, with an error in a change of 21% (23% among films), against a bar of 11% and 64% for predicting no change", "least_change_taken_as_resolved": "26%"}, "refractive index": {"bar": "missed, with an error in a change of 4.1% among films, against a bar of 3.5% and 19% for predicting no change", "least_change_taken_as_resolved": "7%"}, "dielectric constant κ": {"bar": "missed, with an error in a change of 37% (45% among films), against a bar of 15% and 90% for predicting no change", "least_change_taken_as_resolved": "57%"}, "mean bond length": {"bar": "missed, with an error in a change of 2.7% among films, against a bar of 2% and 22% for predicting no change", "least_change_taken_as_resolved": "4%"}, "mean coordination number": {"bar": "missed, with an error in a change of 13% (15% among films), against a bar of 10% and 69% for predicting no change", "least_change_taken_as_resolved": "17%"}}}, "atoms_in_the_cell": {"Ga": 5, "In": 9, "O": 63, "Sn": 21}, "density_g_per_cm3": 6.529, "youngs_modulus_gpa": 127.708, "mean_coordination": 5.714, "mean_bond_length_angstrom": 2.076, "formation_energy_ev_per_atom": -1.803, "static_dielectric_constant": 14.218, "refractive_index": 2.115, "bulk_modulus_gpa": 117.967, "shear_modulus_gpa": 48.39, "electronic_dielectric_constant": 4.257, "hse06_gap_between_levels_at_gamma_ev": 2.33, "failures": [], "structure_from_the_learned_potential": {"cubic_cell_side_angstrom": 10.761, "positions_angstrom": {"Ga": [[2.704, 6.487, 6.782], [5.368, 5.737, 4.933], [9.766, 8.517, 9.473], [7.799, 9.843, 6.195], [0.602, 0.665, 5.563]], "In": [[8.44, 1.948, 0.853], [10.077, 3.244, 6.184], [4.621, 5.734, 9.647], [5.129, 2.801, 0.039], [8.66, 5.643, 4.58], [1.927, 7.934, 9.568], [1.561, 2.056, 2.995], [1.915, 5.179, 1.025], [6.728, 2.768, 3.845]], "O": [[9.79, 7.35, 4.16], [10.257, 10.383, 9.32], [5.555, 9.44, 0.156], [2.591, 6.998, 3.405], [8.684, 8.523, 7.103], [3.012, 8.167, 7.722], [10.516, 1.37, 3.99], [3.14, 6.785, 0.352], [3.36, 4.019, 10.489], [2.079, 0.205, 4.008], [4.932, 0.253, 2.544], [9.334, 6.047, 6.59], [2.275, 9.894, 10.305], [8.364, 3.164, 8.239], [6.965, 6.397, 5.544], [10.293, 0.92, 1.306], [5.731, 6.71, 0.699], [0.404, 9.219, 2.753], [8.477, 10.028, 4.507], [9.949, 1.185, 6.756], [0.394, 6.032, 2.234], [10.411, 4.455, 4.544], [7.509, 0.159, 7.632], [6.205, 9.297, 5.479], [8.282, 6.674, 1.466], [6.155, 4.502, 10.346], [2.49, 4.951, 5.576], [1.974, 1.711, 9.046], [3.587, 2.404, 3.866], [7.967, 8.774, 9.924], [10.166, 2.212, 9.859], [5.284, 3.876, 5.512], [2.246, 1.174, 1.203], [0.565, 9.559, 5.576], [7.907, 3.341, 5.648], [3.684, 1.19, 6.299], [2.694, 5.79, 8.546], [6.046, 1.01, 4.726], [0.173, 4.113, 7.881], [0.242, 7.854, 8.241], [7.884, 0.958, 2.664], [8.653, 9.207, 1.896], [4.782, 10.288, 8.086], [7.596, 4.565, 3.205], [1.348, 7.102, 5.561], [0.657, 4.632, 10.296], [3.692, 9.342, 5.045], [4.469, 0.98, 10.28], [6.153, 8.119, 8.105], [8.612, 6.155, 9.224], [6.099, 8.435, 2.7], [0.034, 7.922, 0.134], [3.233, 9.005, 2.173], [3.43, 3.348, 7.712], [6.382, 2.95, 1.682], [6.065, 5.342, 7.889], [8.715, 3.983, 0.513], [5.063, 5.718, 3.123], [4.346, 6.829, 5.981], [1.336, 2.385, 5.721], [5.67, 2.293, 8.441], [1.935, 4.076, 2.756], [7.591, 0.853, 10.066]], "Sn": [[9.039, 1.144, 8.563], [3.881, 1.325, 8.29], [10.048, 7.639, 2.038], [3.746, 10.468, 0.916], [4.7, 8.694, 6.733], [6.593, 3.519, 7.205], [4.051, 0.517, 4.414], [1.902, 3.843, 8.9], [3.246, 3.14, 5.709], [1.249, 5.535, 4.047], [9.563, 4.387, 9.449], [10.383, 7.81, 6.269], [7.096, 8.238, 0.918], [0.851, 0.689, 10.476], [9.689, 10.658, 2.949], [1.955, 8.882, 4.041], [6.467, 10.053, 9.205], [7.099, 4.982, 1.312], [4.281, 7.283, 2.17], [7.582, 6.705, 7.54], [6.657, 10.191, 3.521]]}}, "structure_relaxed_by_dft": {"cubic_cell_side_angstrom": 10.749, "positions_angstrom": {"Ga": [[2.696, 6.479, 6.773], [5.355, 5.718, 4.913], [9.734, 8.482, 9.442], [7.795, 9.848, 6.198], [0.607, 0.661, 5.572]], "In": [[8.429, 1.959, 0.87], [10.072, 3.241, 6.161], [4.626, 5.745, 9.62], [5.149, 2.796, 0.012], [8.648, 5.637, 4.563], [1.915, 7.925, 9.561], [1.55, 2.053, 2.988], [1.936, 5.159, 1.025], [6.721, 2.752, 3.836]], "O": [[9.777, 7.347, 4.152], [10.235, 10.364, 9.313], [5.536, 9.437, 0.166], [2.605, 6.989, 3.405], [8.675, 8.516, 7.116], [3.005, 8.166, 7.721], [10.494, 1.376, 4.001], [3.143, 6.783, 0.346], [3.365, 4.012, 10.472], [2.068, 0.208, 4.002], [4.93, 0.249, 2.547], [9.319, 6.032, 6.577], [2.265, 9.881, 10.298], [8.348, 3.168, 8.251], [6.955, 6.387, 5.53], [10.289, 0.926, 1.32], [5.726, 6.718, 0.685], [0.403, 9.209, 2.747], [8.477, 10.008, 4.508], [9.936, 1.182, 6.76], [0.41, 6.027, 2.221], [10.398, 4.45, 4.518], [7.496, 0.17, 7.637], [6.2, 9.28, 5.48], [8.271, 6.671, 1.469], [6.155, 4.511, 10.332], [2.496, 4.942, 5.56], [1.965, 1.702, 9.029], [3.592, 2.397, 3.855], [7.939, 8.77, 9.914], [10.164, 2.213, 9.862], [5.282, 3.858, 5.5], [2.245, 1.182, 1.197], [0.569, 9.54, 5.576], [7.909, 3.322, 5.639], [3.668, 1.178, 6.292], [2.69, 5.78, 8.536], [6.042, 1.005, 4.737], [0.175, 4.109, 7.865], [0.249, 7.836, 8.219], [7.869, 0.96, 2.675], [8.641, 9.206, 1.891], [4.772, 10.275, 8.077], [7.58, 4.551, 3.204], [1.34, 7.085, 5.551], [0.66, 4.63, 10.291], [3.686, 9.325, 5.036], [4.468, 0.976, 10.261], [6.13, 8.095, 8.108], [8.627, 6.181, 9.211], [6.087, 8.423, 2.704], [0.027, 7.908, 0.128], [3.223, 9.002, 2.168], [3.434, 3.345, 7.701], [6.378, 2.936, 1.674], [6.065, 5.326, 7.879], [8.706, 3.995, 0.514], [5.057, 5.703, 3.091], [4.343, 6.816, 5.974], [1.335, 2.391, 5.719], [5.665, 2.282, 8.431], [1.946, 4.067, 2.763], [7.573, 0.862, 10.073]], "Sn": [[9.029, 1.149, 8.565], [3.868, 1.323, 8.279], [10.04, 7.627, 2.029], [3.737, 10.466, 0.915], [4.691, 8.683, 6.728], [6.591, 3.508, 7.192], [4.047, 0.513, 4.412], [1.901, 3.838, 8.889], [3.245, 3.134, 5.696], [1.252, 5.528, 4.039], [9.558, 4.396, 9.442], [10.366, 7.798, 6.257], [7.086, 8.238, 0.923], [0.846, 0.684, 10.463], [9.677, 10.649, 2.955], [1.953, 8.872, 4.033], [6.449, 10.058, 9.207], [7.085, 4.984, 1.317], [4.271, 7.281, 2.154], [7.567, 6.699, 7.526], [6.649, 10.175, 3.529]]}}, "run_times": ["r²SCAN response to a field in our DFT code, 4 runs (98 atoms): 25 to 28 s each on one H100."]}